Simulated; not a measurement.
{"formula": "NaLiUF6", "space_group": "P4_2nm", "property": "electric field gradients and quadrupole couplings", "method": {"name": "r²SCAN+U (U = 1 eV on uranium)", "program": "dft", "known_error": "In our tests on 74 crystals, none a known magnet or with a U, 83 quadrupole couplings lay typically 10% from the measured ones, but small ones can be far off, and in four salts with nearly degenerate d orbitals Fe's Mössbauer splittings were mostly 1.6 to 3 times too large."}, "notes": ["The gradients are for atoms at rest. Vzz is the tensor's principal value of largest size. A coupling is the size of eQVzz/h, for the isotope's tabulated quadrupole moment Q (Stone, IAEA, INDC(NDS)-0833, 2021). A site's number counts its element's sites in the structure's order.", "Spin–orbit coupling is left out, which can move the gradients at and beside U. In our tests it moved some heavy elements' by next to nothing, and Bi's in Bi₂Se₃ by over half.", "The remaining notes are on the crystal's structure and ground state.", "The ground state's moments on uranium are the spins alone, without the orbital moments that spin–orbit coupling brings. The real moments on uranium, and their order, may be quite different, or they may vanish.", "In our tests on UO₂, CeO₂ and CeF₃, the gap in r²SCAN+U was about 1 to 3 eV too narrow (against the measured gaps in Chen and Kaltsoyannis, J. Phys. Chem. C 126, 11426, 2022; Lukens et al., Chemical Science, 2023; and Itoh et al., Journal of Luminescence, 2009).", "With spin–orbit coupling a gap in r²SCAN+U is usually too narrow, so it needn't be nearer the real one than the gap without.", "r²SCAN+U can choose the wrong magnetic order, or give one to a crystal that really has none."], "caution": "Some of these results are doubtful; see the notes after them.", "values": {"sites": {"Na": {"Vzz_1e21_V_per_m2": 0.59, "asymmetry": 0.59, "Vzz_axis": "at right angles to c", "isotope": "23Na", "quadrupole_coupling_size_MHz": 1.48, "highest_NQR_line_MHz": 0.782}, "Li": {"Vzz_1e21_V_per_m2": -0.03, "asymmetry": 0.91, "isotope": "7Li", "quadrupole_coupling_size_MHz": 0.029, "highest_NQR_line_MHz": 0.016}, "U": {"Vzz_1e21_V_per_m2": null}, "F1": {"Vzz_1e21_V_per_m2": 2.2, "asymmetry": 0.78}, "F2": {"Vzz_1e21_V_per_m2": 2.34, "asymmetry": 0.59}, "F3": {"Vzz_1e21_V_per_m2": 2.94, "asymmetry": 0.81}}}, "structure": {"cell": {"a": 5.037, "c": 10.066}, "sites": [["Na", "2a", 0, 0, 0], ["Li", "2a", 0, 0, 0.3268], ["U", "2a", 0, 0, 0.6645], ["F", "4c", 0.1878, 0.1878, 0.4922], ["F", "4c", 0.1923, 0.1923, 0.1763], ["F", "4c", 0.2083, 0.2083, 0.8243]], "relaxed_in": "r²SCAN+U (U = 1 eV on uranium)", "starting_structure": "a calculated one from the Alexandria database"}, "ground_state": {"method": "r²SCAN+U", "program": "dft", "energy_above_hull_meV_per_atom": 78, "magnetic_order": "ferromagnetic", "kind_of_order_is_decided_in_this_method": false}, "notes_on_the_results": {"notes": ["In 10²¹ V/m², Vzz comes out as −24.7 (asymmetry 0.91) at U. That isn't given as a value, since the f shell may be partly filled, and this calculation can't be relied on for which of its orbitals are filled.", "The gradients are those of the magnetic state, whose order, uneven filling of the orbitals or slight distortion can give a site a gradient or an asymmetry that the structure's symmetry forbids. Where it makes a site's atoms differ, the largest is given. Vzz runs from +2.83 to +2.94 at F3. An NQR line leaves out the hyperfine field of that order, which would split it.", "Where the asymmetry is near 1, Vzz's sign and axis say little.", "The remaining notes are on the crystal's structure and ground state.", "The magnetic order is undecided, since the lowest states are too close to rank with confidence.", "An order of the f orbitals strains the crystal by up to 1.1% and shifts atoms by up to 0.05 Å, which is averaged out in the structure that is given.", "The electrons with a U may settle in several states, and this is the lowest that a search found in this cell. An order of f orbitals can distort a crystal far more here than it really does."]}, "run_times": {"this_property": ["r²SCAN+U single point with electric field gradients (18 atoms, 144 k-points, spin-polarised): 63 s on 16 vCPUs (Intel Xeon)."]}}